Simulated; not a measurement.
{"formula": "Mg3AuGa", "space_group": "C2/m", "property": "electric field gradients and quadrupole couplings", "method": {"name": "r²SCAN", "program": "dft", "known_error": "These runs use's own PAW data, which differ from the ground state's."}, "notes": ["The gradients are for atoms at rest. Vzz is the tensor's principal value of largest size. A coupling is the size of eQVzz/h, for the isotope's tabulated quadrupole moment Q (Stone, IAEA, INDC(NDS)-0833, 2021). A site's number counts its element's sites in the structure's order.", "Spin–orbit coupling is left out, which can move the gradients at and beside Au. In our tests it moved some heavy elements' by next to nothing, and Bi's in Bi₂Se₃ by over half."], "caution": "Some of these results are doubtful; see the notes after them.", "values": {"sites": {"Mg1": {"Vzz_1e21_V_per_m2": -0.77, "asymmetry": 0.96, "isotope": "25Mg", "quadrupole_coupling_size_MHz": 3.71, "highest_NQR_line_MHz": 0.988}, "Mg2": {"Vzz_1e21_V_per_m2": 2.79, "asymmetry": 0.34, "isotope": "25Mg", "quadrupole_coupling_size_MHz": 13.4, "highest_NQR_line_MHz": 3.94}, "Mg3": {"Vzz_1e21_V_per_m2": -0.8, "asymmetry": 0.4, "isotope": "25Mg", "quadrupole_coupling_size_MHz": 3.83, "highest_NQR_line_MHz": 1.12}, "Au": {"Vzz_1e21_V_per_m2": 9.14, "asymmetry": 0.92, "Vzz_axis": "at 89° to its shortest bond (to Mg)", "isotope": "197Au", "quadrupole_coupling_size_MHz": 121, "highest_NQR_line_MHz": 68.4}, "Ga": {"Vzz_1e21_V_per_m2": -3.78, "asymmetry": 0.7, "isotope": "69Ga", "quadrupole_coupling_size_MHz": 15.6, "highest_NQR_line_MHz": 8.43}}}, "structure": {"cell": {"a": 9.732, "b": 4.391, "c": 9.655, "beta": 107.6}, "sites": [["Mg", "4i", 0.0967, 0, 0.3992], ["Mg", "4i", 0.2475, 0, 0.7527], ["Mg", "4i", 0.404, 0, 0.0946], ["Au", "4i", 0.1204, 0, 0.1187], ["Ga", "4i", 0.3886, 0, 0.3882]], "relaxed_in": "r²SCAN", "starting_structure": "a calculated one from the Alexandria database"}, "ground_state": {"method": "r²SCAN", "program": "dft", "energy_above_hull_meV_per_atom": 69, "magnetic_order": "none"}, "notes_on_the_results": {"notes": ["By Löwdin's projections in the DFT code, Au's d orbitals hold 9.80 electrons, and dxy + dx²−y² − (dxz + dyz)/2 − dz² is −0.03, with z along the axis of Vzz. These counts move charge from anions to cations, so they compare only between sites with like neighbours, and to about 0.03 electron. A positive imbalance makes Vzz more positive, but uneven p orbitals, which aren't counted, often outweigh it.", "The gradient at Au is less sure than the known error says. Those of linear gold(I) were 11 to 38% too small, and those of square-planar gold(III) up to 1.9 mm/s off, most of all where the measured one is near zero.", "At Mg1, Mg2, Mg3 and Ga, a coarser mesh of k-points may change the gradient by up to a quarter, or by 0.04 × 10²¹ V/m² where it is small.", "Where the asymmetry is near 1, Vzz's sign and axis say little."]}, "run_times": {"this_property": ["r²SCAN single point with electric field gradients (10 atoms, 2,160 k-points): 69 s on 16 vCPUs (Intel Xeon).", "r²SCAN single point with electric field gradients on a coarser k-mesh as a check (10 atoms, 1,024 k-points): 52 s on 4 vCPUs (Intel Xeon).", "r²SCAN single point (10 atoms, 480 k-points): 17 s on 16 vCPUs (AMD EPYC).", "Together these used 26 vCPU-minutes."]}}